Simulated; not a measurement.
{"formula": "Mo3Fe3N", "space_group": "Fd-3m", "property": "magnetic moments under pressure", "method": {"name": "r²SCAN, from cells of slightly less and more volume with the shape and atoms relaxed, at 0 K", "program": "dft", "known_error": "In our tests of r²SCAN on three strongly magnetic metals, the net moment's fall with pressure was within 12% of the measured one in two of them, but three times too small in YFe₂, and in 29 crystals whose d ln m/d ln V was 1 or more, another meta-GGA found no magnetic order in half, and typically differed by a factor of two in the rest."}, "notes": ["The remaining notes are on the crystal's structure and ground state.", "r²SCAN can give a metal moments that are too large, or that the real one lacks, and can choose the wrong order.", "r²SCAN puts the magnetic metals Cr, Fe and Co too low in energy beside many of their compounds, so this crystal's energy above the hull may be too high."], "values": {"log_moment_slope_with_log_volume": 1.52, "hydrostatic_bulk_modulus_GPa": 226}, "structure": {"origin_choice": 2, "cell": {"a": 11.154}, "sites": [["Mo", "48f", 0.4318, 0.125, 0.125], ["Fe", "16c", 0, 0, 0], ["Fe", "32e", 0.2069, 0.2069, 0.2069], ["N", "16d", 0.5, 0.5, 0.5]], "relaxed_in": "r²SCAN", "starting_structure": "a calculated one from the Materials Project"}, "ground_state": {"method": "r²SCAN", "program": "dft", "energy_above_hull_meV_per_atom": 26, "magnetic_order": "ferromagnetic"}, "notes_on_the_results": {"notes": ["With 2% less and more volume (steps of 0.02 in ln V), and the shape and atoms relaxed, in the same magnetic order, the pressure changes by +4.77 and −4.26 GPa, which is a bulk modulus of 226 GPa.", "The integral of the spin density's size, which is 1.36 μB per atom, changes by −2.82% when squeezed and by +3.24% when stretched, so d ln m/d ln V is 1.52. The net moment changes by −0.259 and +0.304 μB per formula unit."]}, "run_times": {"this_property": ["r²SCAN relaxation in a fixed cell, 3 runs (28 atoms, 7×7×7 k-mesh, spin-polarised, 4 steps): 54 to 79 s each on 16 vCPUs (AMD EPYC), summing to 3.1 min."]}}